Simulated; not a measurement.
{"formula": "V3Rh2", "space_group": "I4/mmm", "property": "optical response and colour of a metal", "method": {"name": "r²SCAN", "program": "dft", "known_error": "In our tests on 21 metals, its reflectance near 633 nm missed the measured one by 4 percentage points in the median, but by 19 to 28 in copper, TiN and AuAl₂, and in an earlier test by 38 in VN."}, "notes": ["The spectrum is that of independent particles, without local fields or spin–orbit coupling. The free electrons' damping isn't calculated, but taken as 0.1 eV. The transitions between bands are smeared by 0.1 eV, and their lifetimes, which would smooth peaks and dips, are left out.", "A reflectance is a flat surface's at normal incidence, and the colour is that of its mirror reflection in daylight. They and ε are means over polarisations. The film is free-standing and has that mean ε, and the sunlight is AM1.5G. The sphere is far smaller than the wavelength, and a value for a range is a mean over photon energy. The dip is the lowest clear local minimum from 390 to 750 nm, and its place is only rough.", "The lowest plasmon is taken as the first energy at which ε₁ rises through zero with an ε₂ under 2, or under 5 if that zero is sharp. The strongest peak of energy loss can lie far higher. Over 8 eV ε₁ often grazes zero, so the plasmon can be many eV wide, and another zero could have counted. Its energy hasn't been tested against measurement."], "structure": {"cell": {"a": 2.945, "c": 15.566}, "sites": [["V", "2a", 0, 0, 0], ["V", "4e", 0, 0, 0.4039], ["Rh", "4e", 0, 0, 0.1859]], "relaxed_in": "r²SCAN", "starting_structure": "a calculated one from the Open Quantum Materials Database"}, "values": {"unscreened_plasma_energy_of_free_electrons_eV": 4.32, "least_unscreened_plasma_energy_over_polarisations_eV": 3.23, "polarisation_of_plasmon_and_onset": "across c", "lowest_plasmon_eV": 11.41, "interband_onset_eV": null, "reflectance_percent": {"450 nm": 62, "550 nm": 64, "633 nm": 67, "650 nm": 67}, "permittivity_at_633_nm": {"ε1": -4.9, "ε2": 38}, "dip_in_reflectance": {"wavelength_nm": 410, "reflectance_percent": 60}, "interband_ε2": {"0.5 eV": 141, "0.75 eV": 76, "1 eV": 50, "1.25 eV": 33, "1.5 eV": 34, "2 eV": 36, "3 eV": 24, "5 eV": 11}, "plasmonic_quality_−ε1/ε2_at_633_nm": 0.13, "colour_CIELAB": {"L*": 84, "a*": 1, "b*": 2, "C*": 2}, "sunlight_absorbed_by_an_opaque_piece_percent": 34, "daylight_through_a_10_nm_film_percent": 12, "width_of_hyperbolic_range_eV": 0.0, "absorption_of_a_small_sphere_in_water_um2_per_um3": {"400 to 700 nm": 8.7, "700 to 1350 nm": 3.3}, "mean_interband_ε2_from_800_to_2500_nm": 60}, "ground_state": {"method": "r²SCAN", "program": "dft", "energy_above_hull_meV_per_atom": 110, "magnetic_order": "none"}, "notes_on_the_results": {"notes": ["The free electrons' plasma energy is 4.32 eV (4.8 across c and 3.2 along c). The plasmon is given for light polarised across c, where the crystal conducts best. That polarisation's ε₁ first rises through zero at 1.51 eV, but with an ε₂ of 39 that is too damped to count as a plasmon. The lowest zero that is sharp, or has little loss, is the plasmon at 11.41 eV.", "Up to 8 eV, the mean ε₂ of the transitions between bands has a local peak of 45 at 1.8 eV. For light polarised across c, the ε₂ of the transitions between bands is already over 1 at 0.3 eV, the lowest energy that is looked at, so no onset is given. A clear window, in which it stays under 1 just above the plasmon, is looked for only where the plasmon lies under 5 eV.", "At 633 nm, by axis, ε is −15 + 39i across c and 14 + 36i along c. Depending on the polarisation, it reflects 71% across c and 59% along c, a contrast of 12 points.", "The absorption of a small sphere of it in water has no strong, clear peak between 0.5 and 5 eV, but rises to 39 μm² per μm³ by 5 eV. The sphere's plasmon needs ε₁ near −3.5 and a small ε₂.", "From 1.73 eV to 2.57 eV, ε₁ is negative for one polarisation and positive for another, and that is the widest of several such stretches. But to count as hyperbolic it has to be larger in size than ε₂ in both, and no such range is 0.05 eV wide. Within that stretch it comes nearest at 1.99 eV, where ε is −15 + 37i across c and 14 + 36i along c."]}, "run_times": {"this_property": ["r²SCAN single point with independent-particle optics (5 atoms, 1,125 k-points, 85 bands, k·p interpolation between the k-points): 80 s on 4 vCPUs (Intel Xeon)."]}}